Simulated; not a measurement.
{"formula": "K3Ca3IO8", "space_group": "R-3m", "property": "band gap", "method": {"name": "HSE06, without phonons or spin–orbit coupling, but for the values that name the coupling", "program": "dft", "known_error": "In our tests on 150 semiconductors to which it gave 1 to 4 eV, HSE06 missed the measured gap by 0.3 eV on average, and was up to about 1 eV too narrow in ionic ones."}, "notes": ["The change that spin–orbit coupling makes to the gap is from HSE06 made self-consistent with it."], "structure": {"cell": {"a": 6.859, "c": 18.581}, "sites": [["K", "9d", 0.5, 0, 0.5], ["Ca", "9e", 0.5, 0, 0], ["I", "3a", 0, 0, 0], ["O", "6c", 0, 0, 0.273], ["O", "18h", 0.1323, 0.8677, 0.0576]], "relaxed_in": "r²SCAN", "starting_structure": "a calculated one from the Alexandria database"}, "values": {"band_gap_eV": 2.29, "gap_type": "direct", "valence_top_at": "Γ", "conduction_bottom_at": "Γ", "least_direct_gap_eV": 2.29, "band_gap_with_spin_orbit_eV": 2.28, "least_direct_gap_with_spin_orbit_eV": 2.28}, "ground_state": {"method": "r²SCAN", "program": "dft", "energy_above_hull_meV_per_atom": 41, "band_gap_eV": 1.24, "band_gap_with_spin_orbit_eV": 1.24, "magnetic_order": "none"}, "run_times": {"this_property": ["HSE06 single point, 2 runs (15 atoms): 9 s (16 k-points) and 22 s (4×4×4 k-mesh) on 16 vCPUs (Intel Xeon).", "HSE06+SOC single point (15 atoms, 16 k-points): 51 s on 16 vCPUs (Intel Xeon).", "Together these used 22 vCPU-minutes."]}}